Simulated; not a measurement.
{"formula": "K2SrBe2F8", "space_group": "R-3m", "property": "electric field gradients and quadrupole couplings", "method": {"name": "r²SCAN", "program": "dft", "known_error": "In our tests on 74 crystals, 83 quadrupole couplings of various elements lay typically 10% from the measured ones, and within 25% four times in five, though small ones can be far off."}, "notes": ["The gradients are for atoms at rest. Vzz is the tensor's principal value of largest size. A coupling is the size of eQVzz/h, for the isotope's tabulated quadrupole moment Q (Stone, IAEA, INDC(NDS)-0833, 2021). A site's number counts its element's sites in the structure's order.", "The remaining notes are on the crystal's structure and ground state.", "The gap of a halide in r²SCAN is typically 25 to 35% too narrow, by our tests."], "structure": {"cell": {"a": 5.368, "c": 20.433}, "sites": [["K", "6c", 0, 0, 0.2016], ["Sr", "3a", 0, 0, 0], ["Be", "6c", 0, 0, 0.4024], ["F", "6c", 0, 0, 0.327], ["F", "18h", 0.1576, 0.8424, 0.573]], "relaxed_in": "r²SCAN", "starting_structure": "a calculated one from the Materials Project"}, "values": {"sites": {"K": {"Vzz_1e21_V_per_m2": -1.64, "asymmetry": 0.0, "Vzz_axis": "along c (towards a neighbouring F)", "isotope": "39K", "quadrupole_coupling_size_MHz": 2.4, "highest_NQR_line_MHz": 1.2}, "Sr": {"Vzz_1e21_V_per_m2": -10.0, "asymmetry": 0.0, "isotope": "87Sr", "quadrupole_coupling_size_MHz": 73.8, "highest_NQR_line_MHz": 12.3}, "Be": {"Vzz_1e21_V_per_m2": -0.041, "asymmetry": 0.0, "isotope": "9Be", "quadrupole_coupling_size_MHz": 0.052, "highest_NQR_line_MHz": 0.026}, "F1": {"Vzz_1e21_V_per_m2": 4.26, "asymmetry": 0.0}, "F2": {"Vzz_1e21_V_per_m2": 4.53, "asymmetry": 0.21}}}, "ground_state": {"method": "r²SCAN", "program": "dft", "energy_above_hull_meV_per_atom": 0, "magnetic_order": "none"}, "run_times": {"this_property": ["r²SCAN single point with electric field gradients (13 atoms, 245 k-points): 16 s on 4 vCPUs (AMD EPYC)."]}}